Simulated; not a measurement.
{"formula": "Cs4Pa3USe12", "space_group": "Im-3m", "property": "magnetic ground state among collinear orders", "method": {"name": "r²SCAN+rVV10", "program": "dft", "known_error": "On compounds of Ce, Yb and the actinides in our tests, it told rightly whether a magnet has a net moment or is an antiferromagnet in 29 of 41, and gave moments to 30 of 43 that have no magnetic order. Its competing phases and elements may have used any of our builds. Put on one zero, their energies agreed within 0.13 meV per atom in nine of ten, but about one magnetic run in fifty ended in another state."}, "notes": ["The moments are spins alone, and a site's is that within a sphere whose radius is about 0.4 of its atom's shortest bond.", "A label such as Se2 counts that element's sites, in the structure's order.", "The values with spin–orbit coupling rest on a further run, with no atom moved and the spins started along c. All the others leave it out. A small change in an actinide's spin doesn't show that the coupling matters little.", "Few compounds of Pa have been made, so a missing competing phase is likelier than usual.", "A partly filled 5f shell has several states in r²SCAN, and a calculation can end in one that is up to 0.1 eV per atom above the lowest, with another gap and another ranking of the magnetic orders.", "The moments on uranium are the spins alone, without the orbital moment, which opposes the spin and is usually as large or larger. The real moments on uranium, and their order, may be quite different, or they may vanish.", "r²SCAN puts the filled 5f levels of uranium too high and the empty ones too low, so the real gap may be much wider than r²SCAN's.", "With spin–orbit coupling a gap in r²SCAN+rVV10 is usually too narrow, so it needn't be nearer the real one than the gap without."], "caution": "Some of these results are doubtful; see the notes after them.", "values": {"magnetic_order": "antiferromagnetic", "kind_of_order_is_decided_in_this_method": true, "net_moment_μB_per_formula_unit": 0.0, "site_moments_μB": {"U": [1.3, -1.3], "Se2": [0.04, -0.04]}, "with_spin_orbit": {"sizes_of_spin_moments_μB": {"U": 1.18}}, "without_it_on_the_same_k_points": {"sizes_of_spin_moments_μB": {"U": 1.3}}, "list_of_orders": [{"order": "the ground state's order (spins opposed in half of the U–U pairs at 9.50 Å)", "energy_meV_per_magnetic_atom": -2.4}, {"order": "parallel spins", "energy_meV_per_magnetic_atom": 0}, {"order": "spins opposed in all of the U–U pairs at 9.50 Å", "energy_meV_per_magnetic_atom": 0.1}, {"order": "no moments", "energy_meV_per_magnetic_atom": 862}]}, "structure": {"cell": {"a": 10.969}, "sites": [["Cs", "8c", 0.25, 0.25, 0.25], ["Pa", "6b", 0, 0.5, 0.5], ["U", "2a", 0, 0, 0], ["Se", "12d", 0.25, 0, 0.5], ["Se", "12e", 0.2492, 0, 0]], "relaxed_in": "r²SCAN+rVV10", "starting_structure": "a calculated one from the Alexandria database"}, "ground_state": {"method": "r²SCAN+rVV10", "program": "dft", "energy_above_hull_meV_per_atom": 1}, "notes_on_the_results": {"notes": ["By their coarse meshes of k-points, the list's energies can be several meV off.", "Spins are opposed in half of the U–U pairs at 9.50 Å and in 2/3 at 10.97 Å. The spins form alternating (110) layers, 7.8 Å apart. With its spins parallel, the net moment is 1.00 μB per formula unit, which counts the spin outside the spheres too.", "This is the lowest state found from four collinear starts. The list's distances and energies, per U, are from rougher runs with fewer k-points, on the structure relaxed from parallel spins. With the full k-points, and relaxed only where that promised a gain, this state lies 2.5 meV per U below parallel spins. Relaxing this order promised next to no gain, so its structure is the one to which the parallel start relaxed. In the list, the state at +862 is a metal.", "The ground state's band edges weren't searched for again with spin–orbit coupling, so its gap with that may be too wide."]}}